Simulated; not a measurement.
{"formula": "Rb2YBiTe4", "space_group": "P2/m", "property": "relaxed structure and formation energy", "method": {"name": "r²SCAN+rVV10", "program": "dft"}, "notes": ["A learned potential took the relaxation's first steps, and DFT finished it. No distortion of lower symmetry was looked for, except any that an order of spins or orbitals brings, so the crystal may be unstable against one.", "The values with spin–orbit coupling rest on a further run, with no atom moved. All the others leave it out. In our tests on four compounds of Pb, formation energies lay 0.12 eV per atom below measured enthalpies on average without the coupling, and 0.03 below with it.", "The hull is built from a list of measured and predicted phases of these elements, in the same method. Most of those were relaxed by a learned potential and then loosely by DFT, which in a few left the potential's cell as it was.", "In our tests the cohesive energies of 22 transition metals missed by 0.4 eV per atom on average, and a compound carries its elements' errors in proportion.", "Without spin–orbit coupling, which lowers free atoms of Tl, Pb, Bi and Po, the cohesive energy is too high.", "A label such as Rb1 counts that element's sites, in the structure's order.", "The formation energy is relative to bcc Rb, hcp Y (ferromagnetic in r²SCAN+rVV10, unlike the real metal; the moments lower that metal by about 40 meV per Y atom), rhombohedral Bi and trigonal Te.", "Our list of phases has no other structure of this formula, so none was compared.", "Without spin–orbit coupling, the gap in r²SCAN+rVV10 of a compound of Pb, Bi or Po can be far wider than the real one, as it is in PbTe and Bi₂Te₃.", "With spin–orbit coupling a gap in r²SCAN+rVV10 is usually too narrow, so it needn't be nearer the real one than the gap without."], "values": {"formation_energy_eV_per_atom": -1.191, "energy_above_hull_meV_per_atom": 3, "cohesive_energy_eV_per_atom": 3.51, "band_gap_eV": 1.93, "gap_is_direct": false, "least_direct_gap_eV": 1.99, "density_g_per_cm3": 5.41, "volume_Å3_per_atom": 37.59, "magnetic_order": "none", "formation_energy_with_spin_orbit_eV_per_atom": -1.153, "band_gap_with_spin_orbit_eV": 1.24, "least_direct_gap_with_spin_orbit_eV": 1.29, "dimensions_of_bonding": 3, "is_polar": false, "nearest_neighbours_Å": {"Y–Te": 3.11, "Bi–Te": 3.15, "Rb–Te": 3.61}, "neighbours": {"Rb1": "6 Te at 3.61 Å [RbTe₆ octahedron, angles 77 to 103°]", "Rb2": "6 Te at 3.64 Å [RbTe₆ octahedron, angles 77 to 103°]", "Y": "6 Te at 3.11 Å [YTe₆ octahedron, angles 87 to 93°]", "Bi": "6 Te at 3.15 Å [BiTe₆ octahedron, angles 86 to 94°]", "Te1": "2 Y at 3.11 Å, 1 Bi at 3.15 Å and 3 Rb (1 at 3.61 and 2 at 3.64 Å)", "Te2": "1 Y at 3.11 Å, 2 Bi at 3.15 Å and 3 Rb (2 at 3.61 and 1 at 3.64 Å)"}, "lowest_mixture_of_other_formulas": [{"formula": "RbBiTe2", "space_group": "R-3m", "share_of_atoms": 0.5, "formation_energy_eV_per_atom": -0.727, "structure_is_by_analogy": true}, {"formula": "RbYTe2", "space_group": "R-3m", "share_of_atoms": 0.5, "formation_energy_eV_per_atom": -1.66, "structure_is_by_analogy": true}], "energy_above_that_mixture_meV_per_atom": 3}, "structure": {"cell": {"a": 7.885, "b": 4.522, "c": 8.824, "beta": 107.09}, "sites": [["Rb", "1a", 0, 0, 0], ["Rb", "1e", 0.5, 0.5, 0], ["Y", "1f", 0, 0.5, 0.5], ["Bi", "1g", 0.5, 0, 0.5], ["Te", "2m", 0.2301, 0, 0.7021], ["Te", "2n", 0.2607, 0.5, 0.2959]], "relaxed_in": "r²SCAN+rVV10", "before_relaxation": {"source": "a calculated one from the Alexandria database", "space_group": "P2/m", "cell": {"a": 7.997, "b": 4.558, "c": 8.944, "beta": 106.88}, "sites": [["Rb", "1a", 0, 0, 0], ["Rb", "1e", 0.5, 0.5, 0], ["Y", "1f", 0, 0.5, 0.5], ["Bi", "1g", 0.5, 0, 0.5], ["Te", "2m", 0.2286, 0, 0.6994], ["Te", "2n", 0.2606, 0.5, 0.2987]]}}, "notes_on_the_results": {"notes": ["Through its 6 Te, Y shares edges with 2 Y and 4 Bi. Through its 6 Te, Bi shares edges with 4 Y and 2 Bi. That count leaves out Rb.", "No moments survive from a start with parallel spins.", "The band gap is indirect, from Γ to the zone-boundary point k = (0, 0, 0.5). The least direct gap lies at the zone-boundary point k = (0.5, 0, 0). Here k is in the reciprocal axes of the conventional cell."], "on_the_method": {"known_error": "On compounds with a large volume per atom in our tests, it missed measured formation enthalpies by 0.06 eV per atom and volumes by 1.7% on average. Its competing phases and elements may have used any of our builds. Put on one zero, their energies agreed within 0.13 meV per atom in nine of ten, but about one magnetic run in fifty ended in another state."}}, "run_times": {"relaxation_and_ground_state": ["The learned potential PET-MAD, first guess at the structure, which DFT may not use (8 atoms): 13 s on 4 vCPUs (Intel Xeon).", "r²SCAN+rVV10 single point, 2 runs (8 atoms): 11 s (24 k-points) and 16 s (32 k-points, spin-polarised) on 4 vCPUs (Intel Xeon).", "r²SCAN+rVV10 relaxation (8 atoms, 32 k-points, 6 steps): 21 s on 4 vCPUs (Intel Xeon).", "r²SCAN+rVV10 relaxation (8 atoms, 140 k-points, 4 steps): 25 s on 16 vCPUs (Intel Xeon).", "r²SCAN+rVV10 single point with band energies (8 atoms, 32 k-points, bands at 88 k-points): 8 s on 16 vCPUs (Intel Xeon).", "r²SCAN+rVV10 single point with band energies (8 atoms, 32 k-points, bands at 37 k-points): 23 s on 4 vCPUs (Intel Xeon).", "r²SCAN+rVV10+SOC single point with band energies, 2 runs (8 atoms, 24 k-points): 9 s (bands at 11 k-points) and 15 s (with a search for the band edges over many further k-points) on 16 vCPUs (Intel Xeon).", "Together these used 21 vCPU-minutes."]}}